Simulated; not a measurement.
{"formula": "Ba2AuIn7", "space_group": "P4mm", "property": "electric field gradients and quadrupole couplings", "method": {"name": "r²SCAN", "program": "dft", "known_error": "These runs use's own PAW data, which differ from the ground state's."}, "notes": ["The gradients are for atoms at rest. Vzz is the tensor's principal value of largest size. A coupling is the size of eQVzz/h, for the isotope's tabulated quadrupole moment Q (Stone, IAEA, INDC(NDS)-0833, 2021). A site's number counts its element's sites in the structure's order.", "Spin–orbit coupling is left out, which can move the gradients at and beside Au and In. In our tests it moved some heavy elements' by next to nothing, and Bi's in Bi₂Se₃ by over half."], "caution": "Some of these results are doubtful; see the notes after them.", "structure": {"cell": {"a": 4.888, "c": 12.14}, "sites": [["Ba", "1a", 0, 0, 0], ["Ba", "1b", 0.5, 0.5, 0.494], ["Au", "1a", 0, 0, 0.3731], ["In", "1a", 0, 0, 0.5983], ["In", "1b", 0.5, 0.5, 0.1152], ["In", "1b", 0.5, 0.5, 0.8805], ["In", "2c", 0.5, 0, 0.2574], ["In", "2c", 0.5, 0, 0.7423]], "relaxed_in": "r²SCAN", "starting_structure": "a guess, made by putting other elements into another crystal's structure, and relaxing or resizing it with learned potentials"}, "values": {"sites": {"Ba1": {"Vzz_1e21_V_per_m2": 3.7, "asymmetry": 0.0, "isotope": "137Ba", "quadrupole_coupling_size_MHz": 21.1, "highest_NQR_line_MHz": 10.5}, "Ba2": {"Vzz_1e21_V_per_m2": 5.05, "asymmetry": 0.0, "isotope": "137Ba", "quadrupole_coupling_size_MHz": 28.8, "highest_NQR_line_MHz": 14.4}, "Au": {"Vzz_1e21_V_per_m2": -6.0, "asymmetry": 0.0, "Vzz_axis": "along c (towards a neighbouring In)", "isotope": "197Au", "quadrupole_coupling_size_MHz": 79.4, "highest_NQR_line_MHz": 39.7}, "In1": {"Vzz_1e21_V_per_m2": -5.72, "asymmetry": 0.0, "isotope": "115In", "quadrupole_coupling_size_MHz": 107, "highest_NQR_line_MHz": 17.8}, "In2": {"Vzz_1e21_V_per_m2": null}, "In3": {"Vzz_1e21_V_per_m2": -1.2, "asymmetry": 0.0, "isotope": "115In", "quadrupole_coupling_size_MHz": 22.4, "highest_NQR_line_MHz": 3.74}, "In4": {"Vzz_1e21_V_per_m2": -7.56, "asymmetry": 1.0, "isotope": "115In", "quadrupole_coupling_size_MHz": 141, "highest_NQR_line_MHz": 21.5}, "In5": {"Vzz_1e21_V_per_m2": -9.62, "asymmetry": 0.07, "isotope": "115In", "quadrupole_coupling_size_MHz": 180, "highest_NQR_line_MHz": 29.9}}}, "ground_state": {"method": "r²SCAN", "program": "dft", "energy_above_hull_meV_per_atom": 0, "magnetic_order": "none"}, "notes_on_the_results": {"notes": ["In 10²¹ V/m², Vzz comes out as +0.07 (asymmetry 0.00) at In2. That isn't given as a value, since it changes much with the k-points.", "At Au, a coarser mesh of k-points changes the gradient by 5%.", "By Löwdin's projections in the DFT code, Au's d orbitals hold 9.64 electrons, and dxy + dx²−y² − (dxz + dyz)/2 − dz² is −0.01, with z along the axis of Vzz. These counts move charge from anions to cations, so they compare only between sites with like neighbours, and to about 0.03 electron. A positive imbalance makes Vzz more positive, but uneven p orbitals, which aren't counted, often outweigh it.", "The gradient at Au is less sure than the known error says. Those of linear gold(I) were 11 to 38% too small, and those of square-planar gold(III) up to 1.9 mm/s off, most of all where the measured one is near zero.", "At Ba1, Ba2, In1, In3, In4 and In5, a coarser mesh of k-points may change the gradient by up to a quarter, or by 0.04 × 10²¹ V/m² where it is small.", "Where the asymmetry is near 1, Vzz's sign and axis say little.", "The remaining notes are on the crystal's structure and ground state.", "Learned potentials relaxed some other structures of this formula and put them higher, and DFT didn't calculate them, so one may still be lower."]}, "run_times": {"this_property": ["r²SCAN single point with electric field gradients (10 atoms, 1,440 k-points): 2.2 min on 4 vCPUs (Intel Xeon).", "r²SCAN single point with electric field gradients on a coarser k-mesh as a check (10 atoms, 648 k-points): 80 s on 4 vCPUs (Intel Xeon).", "r²SCAN single point (10 atoms, 294 k-points): 33 s on 4 vCPUs (AMD EPYC).", "Together these used 16 vCPU-minutes."]}}